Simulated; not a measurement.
{"formula": "Ba2NiWO6", "space_group": "Fm-3m", "property": "relaxed structure and ground state", "method": {"name": "optB88-vdW", "program": "VASP 6.6.1", "in_general": "The crystal is relaxed with density functional theory in VASP, a plane-wave PAW code, using optB88-vdW, a nonlocal van der Waals functional, with spin. DFT starts from a learned potential's guess (PET-MAD or PET-OMat) where that lies near the starting structure, and from the starting structure too where the guess goes far. A few collinear magnetic orders are tried wherever a moment survives, and the relaxation keeps the starting symmetry unless such an order lowers it. All this is at 0 K, for perfectly ordered crystals, without zero-point energy, spin–orbit coupling or a Hubbard U. VASP gives the energies, forces and stresses, and our own optimiser moves the atoms and the cell, with the stress corrected for the finite cutoff.", "caveats": ["This functional's exchange is a GGA's, which makes a magnetic insulator's gap far too narrow, or closes it. In our test rev-vdW-DF2 gave NiCl₂ 1.0 eV, where HSE06 gave 4.2."]}, "notes": ["This functional's exchange is a GGA's, which makes a magnetic insulator's gap far too narrow, or closes it. In our test rev-vdW-DF2 gave NiCl₂ 1.0 eV, where HSE06 gave 4.2."], "structure": {"cell": {"a": 8.095}, "sites": [["Ba", "8c", 0.25, 0.25, 0.25], ["Ni", "4a", 0, 0, 0], ["W", "4b", 0.5, 0.5, 0.5], ["O", "24e", 0.26, 0, 0]], "relaxed_in": "optB88-vdW", "starting_structure": "a measured one from the Crystallography Open Database", "before_relaxation": {"space_group": "Fm-3m", "cell": {"a": 8.064}, "sites": [["Ba", "8c", 0.25, 0.25, 0.25], ["Ni", "4a", 0, 0, 0], ["W", "4b", 0.5, 0.5, 0.5], ["O", "24e", 0.253, 0, 0]]}}, "values": {"volume_Å3_per_atom": 13.26, "density_g_per_cm3": 7.68, "formation_energy_eV_per_atom": -2.604, "band_gap_eV": 1.62, "least_direct_gap_eV": 1.64, "magnetic_order": "antiferromagnetic", "net_spin_moment_μB_per_formula_unit": 0.0, "largest_atomic_spin_moment_μB": 1.55}, "measured": ["Measured at an unlisted temperature: a = 8.064 Å (Nomura and Kawakubo, Journal of the Physical Society of Japan 17, 1771, 1962; COD 1541639). The relaxed volume is 1.2% larger. In the measured cell, the relaxed fractional coordinates put every atom within 0.06 Å of its measured place."], "notes_on_the_results": {"notes": ["Relaxed Ba₂NiWO₆: space group Fm-3m, 10 atoms in the primitive cell, 13.26 Å³ per atom, 7.68 g/cm³", "Neighbours: Ba has 12 O at 2.86 Å [BaO₁₂ cuboctahedron]. Ni has 6 O at 2.10 Å [NiO₆ octahedron]. W has 6 O at 1.94 Å [WO₆ octahedron]. O has 1 W at 1.94 Å, 1 Ni at 2.10 Å (W–O–Ni 180°) and 4 Ba at 2.86 Å. The shortest Ba–Ni distance is 3.51 Å and Ba–W 3.51 Å.", "Formation energy: −2.604 eV per atom, from bcc Ba (space group Im-3m), ferromagnetic fcc Ni (space group Fm-3m), bcc W (space group Im-3m) and O₂ molecules.", "Magnetism: antiferromagnetic, with no net moment. Spins are opposed in half of the Ni–Ni pairs at 5.72 Å and in all at 8.09 Å. The spins form alternating (111) layers, 4.7 Å apart. The moments within atomic spheres, whose radii are about 0.4 of each atom's shortest bond and so grow with it, are Ni ±1.55, O ±0.05 μB.", "This is the lowest state found from four collinear starts. On the structure relaxed from parallel spins, rougher runs with fewer k-points give the states these energies in meV per Ni, by the share of Ni–Ni pairs that are opposed: this order (half at 5.72 Å), −47; 2/3 at 5.72 Å, −1.1; parallel, 0; no moments, +727. With the full k-points, and relaxed only where that promised a gain, this state lies 48 meV per Ni below parallel spins. Relaxing this order promised next to no gain, so its structure is the one to which the parallel start relaxed. In the list, the state at +727 is a metal.", "Band gap (optB88-vdW): 1.62 eV, indirect. The least direct gap is 1.64 eV. That is in the zone of the magnetic cell, which is twice as large as the crystal's primitive cell and folds its bands."]}, "run_times": {"this_calculation": ["VASP, optB88-vdW single point, 5 runs (10 atoms): from 34 s (3×3×3 k-mesh, light settings) to 4.0 min (3×3×3 k-mesh, spin-polarised, light settings) on 16 vCPUs, summing to 8.3 min.", "VASP, optB88-vdW single point, 3 runs (20 atoms, spin-polarised): from 2.0 min to 18 min (both of those: 32 k-points, light settings) on 32 vCPUs (AMD EPYC), summing to 26 min.", "The learned potential PET-OMat, finite-difference Hessian to precondition DFT's relaxation (10 atoms): 8 s on 4 vCPUs (Intel Xeon).", "VASP, optB88-vdW relaxation (10 atoms, 4×4×4 k-mesh, spin-polarised, 3 steps): 4.2 min on 16 vCPUs (AMD EPYC).", "VASP, optB88-vdW single point with band energies (20 atoms, 108 k-points, bands at 115 k-points, spin-polarised): 10 min on 32 vCPUs (AMD EPYC).", "Together these used 23 vCPU-hours."]}}